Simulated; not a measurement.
{"formula": "ScWN3", "space_group": "R3c", "property": "point defect", "of": {"defect": "interstitial H"}, "method": {"name": "DD-RSH-CAM supercell at one k-point, with the atoms held where r²SCAN left them after a search in PBEsol, and corrected for its size", "program": "VASP 6.6.1, with our DFT code for the band gap and the permittivities, and pydefect 0.10.1 for the correction", "known_error": "Hydrogen's levels were 0.13 eV from measured ones on average in eight semiconductors."}, "notes": ["Charges from +1 to −1 were calculated, in a supercell of 80 atoms whose images lie 10.6 Å apart. There, at one mean-value k-point, away from Γ, VASP relaxed ten defect structures with PBEsol, and then, with r²SCAN, the best at each charge that the defect held. A relaxation stops, often at its first step in the second functional, once it is predicted to gain under 4 meV more in the first or 8 meV in the second, and that gain is counted. One that runs out of steps may have up to 50 meV left. The size correction (after Kumagai and Oba) uses a static permittivity of 23 to 90 by axis.", "Only its likeliest places were calculated, so a lower one may have been missed. Only the nearest neighbours are listed, so longer bonds may be left out.", "A shallow level's depth isn't the hybrid's own, since the model takes its mass and permittivity from the study in r²SCAN.", "The remaining notes are on the crystal's structure and ground state.", "The gap in r²SCAN is typically 20 to 30% too narrow, by our tests.", "With spin–orbit coupling a gap in r²SCAN is usually too narrow, so it needn't be nearer the real one than the gap without."], "caution": "Some of these results are doubtful; see the notes after them.", "values": {"host_band_gap_eV": 2.39, "stable_charges": [1, 0], "transition_levels": [{"charges": "+1/0", "above_valence_band_eV": 2.39, "below_conduction_band_eV": 0.0, "kind": "shallow donor"}]}, "structure": {"cell": {"a": 5.318, "c": 14.16}, "sites": [["Sc", "6a", 0, 0, 0], ["W", "6a", 0, 0, 0.2207], ["N", "18b", 0.0545, 0.3402, 0.2782]], "relaxed_in": "r²SCAN", "starting_structure": "a calculated one from the Alexandria database"}, "ground_state": {"method": "r²SCAN", "program": "our DFT code", "energy_above_hull_meV_per_atom": 49, "magnetic_order": "none"}, "notes_on_the_results": {"notes": ["VASP then ran DD-RSH-CAM on three of the defect's structures and on the perfect cell, with the atoms held. Those are the states that were stable in r²SCAN or might become so, and the hybrid hasn't tested any other charge. The valence-band top is the perfect cell's highest level, moved by r²SCAN's step from its k-point to the true top, and the gap of 2.4 eV is DD-RSH-CAM's by our DFT code. These values leave out spin–orbit coupling, which narrows the ground state's gap by 0.11 eV. DD-RSH-CAM's share of exact exchange falls from 100% at short range to 9% at long range, which is the inverse of the crystal's electronic permittivity, and is half way between at 0.3 Å. Where a band edge is made of d levels whose shell isn't full, DD-RSH-CAM's gap can be far too wide: by 1 to 3 eV in the monoxides from MnO to NiO (Liu et al., 2020, J. Phys.: Condens. Matter 32, 015502). In our tests it is 0.7 eV too wide in TiO₂, whose shell is empty, and in LiCoO₂, whose cobalt has no moment, it is 6.5 eV where HSE06 gives 4.2.", "As the Fermi level rises through the gap, the defect's charge goes from +1 to 0. (+1/0) is shallow: no deeper state of its electron was found, and a hydrogen-like model with a calculated band mass of 0.6 free-electron masses binds it by under 0.01 eV. No negative state was found to be stable in the gap (though the crossing (+1/−1) lies only 0.34 eV inside the conduction band).", "Counting from the valence-band top, the study from r²SCAN's energies, in HSE06's gap of 2.4 eV, has (+1/0) shallow, under 0.01 eV from the conduction-band bottom by a hydrogen-like model.", "At a charge of +1, it has 1 N at 1.05 Å.", "In DD-RSH-CAM some of the charge is in a band at a charge of 0, so that state is left out.", "These further numbers aren't settled. A state at a charge of 0 isn't counted, since some of the charge is in a band. If it is counted, then by DD-RSH-CAM's own states, at +1, 0 and −1, (+1/0) lies 0.14 eV below the conduction-band bottom. The energy of so spread an electron depends on the cell. At its one k-point, the perfect crystal's lowest empty level lies 0.03 eV above the conduction-band bottom, and the electron gains up to 0.17 eV by exchange with itself."]}, "run_times": {"this_property": ["Our DFT code, r²SCAN DFPT permittivity and Born charges with their ground state (10 atoms, 5×5×5 k-mesh, further k-points of its own for the field's response): 36 s on 4 vCPUs (AMD EPYC 7R13).", "Our DFT code, RPA@r²SCAN dielectric matrix at one q-point with its ground state (10 atoms, 4 k-points, 1,038 empty bands, 150 eV screening cutoff): 18 s on 16 vCPUs (AMD EPYC).", "Our DFT code, DD-RSH-CAM single point (10 atoms, 108 k-points): 26 s on 16 vCPUs (AMD EPYC).", "Our DFT code, DD-RSH-CAM's screened stand-in single point with band energies (10 atoms, 108 k-points, bands at 4 k-points): 56 s on 16 vCPUs (AMD EPYC).", "Our DFT code, r²SCAN single point (10 atoms, 108 k-points): 9 s on 4 vCPUs (AMD EPYC).", "Our DFT code, HSE06 single point with band energies (10 atoms, 108 k-points, bands at 4 k-points): 41 s on 16 vCPUs (AMD EPYC).", "Our DFT code, r²SCAN single point with band energies (10 atoms, 196 k-points, bands at 4 k-points): 10 s on 4 vCPUs (AMD EPYC).", "Our DFT code, r²SCAN DFPT Γ-point phonons, permittivity and Born charges with their ground state (10 atoms, 5×5×5 k-mesh, further k-points of its own for the field's response): 23 s on 16 vCPUs (AMD EPYC).", "pydefect, finite-size charge corrections, 12 runs: 2 to 3 s each on 4 vCPUs, summing to 26 s.", "Its runs, timed or not, include those on the perfect crystal, and the semilocal search for the defect's structures."]}}